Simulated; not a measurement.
{"formula": "Sc8P3OS3", "space_group": "R-3m", "property": "Bader charges", "method": {"name": "r²SCAN, with Bader's analysis of the density", "program": "our DFT code", "known_error": "In our tests on over 100 crystals, our DFT code's and VASP's mean charges of an element differed by 0.01 e in the median, and by about 0.3 e at most, in perchlorates, where our DFT code's match a calculation with all the electrons."}, "notes": ["Sites are numbered by element in the order of the structure's list, and are given only where an element's atoms differ by 0.05 e or more.", "A Bader charge is not an oxidation state: in a salt it's usually smaller, and in an alloy it also counts how the atoms share the space.", "Our own script averages the atoms' charges, and gives any maximum of the density on a bond between two like atoms of a non-metal or metalloid to those atoms.", "Electrons between the atoms, as in an electride, count as an atom's unless the density has a maximum there."], "values": {"mean_charges_e": {"Sc": 1.57, "P": -2.03, "O": -1.55, "S": -1.65}, "charges_of_unlike_sites_e": {"Sc1": 1.68, "Sc2": 1.54}, "mean_basin_volumes_Å3": {"Sc": 12.2, "P": 27.9, "O": 14.7, "S": 25.9}}, "structure": {"cell": {"a": 7.281, "c": 17.906}, "sites": [["Sc", "6c", 0, 0, 0.2471], ["Sc", "18h", 0.1547, 0.8453, 0.5755], ["P", "9d", 0.5, 0, 0.5], ["O", "3b", 0, 0, 0.5], ["S", "9e", 0.5, 0, 0]], "relaxed_in": "r²SCAN", "starting_structure": "a calculated one from the Alexandria database"}, "ground_state": {"method": "r²SCAN", "program": "our DFT code", "energy_above_hull_meV_per_atom": 100, "magnetic_order": "none"}, "run_times": {"this_property": ["Our DFT code, r²SCAN single point with Bader charges (15 atoms, 7×7×7 k-mesh): 11 s on 16 vCPUs (Intel Xeon)."]}}